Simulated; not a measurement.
{"formula": "HfMnFe4", "space_group": "F-43m", "property": "Bader charges", "method": {"name": "r²SCAN, with Bader's analysis of the density", "program": "our DFT code", "known_error": "In our tests on over 100 crystals, our DFT code's and VASP's mean charges of an element differed by 0.01 e in the median, and by about 0.3 e at most, in perchlorates, where our DFT code's match a calculation with all the electrons."}, "notes": ["A Bader charge is not an oxidation state: in a salt it's usually smaller, and in an alloy it also counts how the atoms share the space.", "Our own script averages the atoms' charges, and gives any maximum of the density on a bond between two like atoms of a non-metal or metalloid to those atoms.", "Electrons between the atoms, as in an electride, count as an atom's unless the density has a maximum there.", "The values leave out spin–orbit coupling.", "The remaining notes are on the crystal's structure and ground state.", "r²SCAN puts the magnetic metals Cr, Fe and Co too low in energy beside many of their compounds, so one that has been made can seem unstable, most of all where that element is among its competing phases.", "r²SCAN can give a metal moments that are too large, or that the real one lacks, and can choose the wrong order."], "structure": {"cell": {"a": 6.848}, "sites": [["Hf", "4a", 0, 0, 0], ["Mn", "4c", 0.25, 0.25, 0.25], ["Fe", "16e", 0.6243, 0.6243, 0.6243]], "relaxed_in": "r²SCAN", "starting_structure": "a calculated one from the Alexandria database"}, "values": {"mean_charges_e": {"Hf": 1.47, "Mn": 0.32, "Fe": -0.45}, "mean_basin_volumes_Å3": {"Hf": 13.5, "Mn": 13.2, "Fe": 13.4}}, "ground_state": {"method": "r²SCAN", "program": "our DFT code", "energy_above_hull_meV_per_atom": 9, "magnetic_order": "ferrimagnetic"}, "run_times": {"this_property": ["Our DFT code, r²SCAN single point with Bader charges (6 atoms, 10×10×10 k-mesh, spin-polarised): 54 s on 4 vCPUs (AMD EPYC)."]}}